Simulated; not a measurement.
{"formula": "KN3", "space_group": "I4/mcm", "property": "relaxed structure and ground state", "method": {"name": "r²SCAN0", "program": "dft", "in_general": "The crystal is relaxed with density functional theory in a plane-wave PAW code, using r²SCAN0, a hybrid of r²SCAN with a quarter of exact exchange, with spin. DFT starts from a learned potential's guess (PET-MAD or PET-OMat) where that lies near the starting structure, and from the starting structure too where the guess goes far. A few collinear magnetic orders are tried wherever a moment survives, and the relaxation keeps the starting symmetry unless such an order lowers it. All this is at 0 K, for perfectly ordered crystals, without zero-point energy, spin–orbit coupling, a Hubbard U or long-range dispersion forces. Here r²SCAN relaxes each crystal first and searches its magnetic orders. r²SCAN0 then relaxes it again on a coarser k-mesh, and its energy is corrected to the usual mesh by the change that r²SCAN shows between the two. In HSE06, where we tested it, that leaves an error of about 2 meV per atom in an insulator, and up to 20 in a metal. Where both functionals give a crystal no moments and a gap of over 0.15 eV, and r²SCAN shows that the coarser mesh displaces its structure, that is corrected in the same way."}, "structure": {"cell": {"a": 6.079, "c": 7.007}, "sites": [["K", "4a", 0, 0, 0.25], ["N", "4d", 0, 0.5, 0], ["N", "8h", 0.1352, 0.6352, 0]], "relaxed_in": "r²SCAN0", "starting_structure": "a measured one from the Crystallography Open Database", "before_relaxation": {"space_group": "I4/mcm", "cell": {"a": 6.094, "c": 7.056}, "sites": [["K", "4a", 0, 0, 0.25], ["N", "4d", 0, 0.5, 0], ["N", "8h", 0.133, 0.633, 0]]}}, "values": {"volume_Å3_per_atom": 16.18, "density_g_per_cm3": 2.08, "formation_energy_eV_per_atom": -0.112, "band_gap_eV": 6.62, "least_direct_gap_eV": 6.62, "magnetic_order": "none"}, "measured": ["Measured at an unlisted temperature: a = 6.094 Å and c = 7.056 Å (Frevel, Journal of the American Chemical Society, 1936; COD 1010391). Cells that old were often given in kX units, and so may be 0.2% too short. The relaxed volume is 1.2% smaller. In the measured cell, the relaxed fractional coordinates put every atom within 0.02 Å of its measured place."], "notes_on_the_results": {"notes": ["Relaxed KN₃: space group I4/mcm, 8 atoms in the primitive cell, 16.18 Å³ per atom, 2.08 g/cm³", "Neighbours: K has 8 N at 2.94 Å [KN₈ square antiprism; 8 more N at 3.51 Å]. N1 has 2 N at 1.16 Å (180° apart). N2 has 1 N at 1.16 Å and 4 K at 2.94 Å. The shortest K–K distance is 3.50 Å.", "Formation energy: −0.112 eV per atom, from bcc K (space group Im-3m) and N₂ molecules.", "Magnetism: no moments.", "r²SCAN had relaxed the crystal to 16.32 Å³ per atom.", "Band gap (r²SCAN0): 6.62 eV, direct, at the zone-boundary point k = (0, 0, 1). On this structure r²SCAN's gap is 4.77 eV, and direct. Here k is in the reciprocal axes of the conventional cell."]}, "run_times": {"this_calculation": ["r²SCAN single point, 4 runs (8 atoms): from 1 s (3×3×3 k-mesh) to 5 s (7×7×7 k-mesh) on 4 vCPUs (AMD EPYC), summing to 14 s.", "r²SCAN relaxation (8 atoms, 4×4×4 k-mesh, 4 steps): 9 s on 4 vCPUs (AMD EPYC).", "r²SCAN0 relaxation (8 atoms, 3×3×3 k-mesh, 4 steps): 15 s on 16 vCPUs (AMD EPYC).", "r²SCAN single point with band energies, 2 runs (8 atoms, 4×4×4 k-mesh): 3 s (bands at 57 k-points) and 3 s (bands at 13 k-points) on 4 vCPUs.", "r²SCAN0 single point with band energies (8 atoms, 45 k-points, bands at 4 k-points): 21 s on 16 vCPUs (AMD EPYC).", "Together these used 12 vCPU-minutes."]}}